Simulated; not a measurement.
{"formula": "Zn3In2O6", "space_group": "P1", "property": "electric field gradients and quadrupole couplings", "method": {"name": "r²SCAN", "program": "dft", "known_error": "In our tests on 74 crystals, 83 quadrupole couplings of various elements lay typically 10% from the measured ones, and within 25% four times in five, though small ones can be far off."}, "notes": ["The gradients are for atoms at rest. Vzz is the tensor's principal value of largest size. A coupling is the size of eQVzz/h, for the isotope's tabulated quadrupole moment Q (Stone, IAEA, INDC(NDS)-0833, 2021). A site's number counts its element's sites in the structure's order.", "Spin–orbit coupling is left out, which can move the gradients at and beside In. In our tests it moved some heavy elements' by next to nothing, and Bi's in Bi₂Se₃ by over half.", "The remaining notes are on the crystal's structure and ground state.", "The gap of an oxide of Zn, Cd, In or tetravalent Sn in r²SCAN is often half the real one."], "caution": "Some of these results are doubtful; see the notes after them.", "values": {"sites": {"Zn1": {"Vzz_1e21_V_per_m2": 1.22, "asymmetry": 0.63, "isotope": "67Zn", "quadrupole_coupling_size_MHz": 3.61, "highest_NQR_line_MHz": 1.02}, "Zn2": {"Vzz_1e21_V_per_m2": -1.01, "asymmetry": 0.86, "isotope": "67Zn", "quadrupole_coupling_size_MHz": 2.98, "highest_NQR_line_MHz": 0.806}, "Zn3": {"Vzz_1e21_V_per_m2": 0.78, "asymmetry": 0.31, "isotope": "67Zn", "quadrupole_coupling_size_MHz": 2.29, "highest_NQR_line_MHz": 0.675}, "Zn4": {"Vzz_1e21_V_per_m2": 1.2, "asymmetry": 0.06, "isotope": "67Zn", "quadrupole_coupling_size_MHz": 3.54, "highest_NQR_line_MHz": 1.06}, "Zn5": {"Vzz_1e21_V_per_m2": 6.76, "asymmetry": 0.58, "isotope": "67Zn", "quadrupole_coupling_size_MHz": 19.9, "highest_NQR_line_MHz": 5.66}, "Zn6": {"Vzz_1e21_V_per_m2": 5.47, "asymmetry": 0.61, "isotope": "67Zn", "quadrupole_coupling_size_MHz": 16.1, "highest_NQR_line_MHz": 4.56}, "Zn7": {"Vzz_1e21_V_per_m2": 1.64, "asymmetry": 0.77, "isotope": "67Zn", "quadrupole_coupling_size_MHz": 4.85, "highest_NQR_line_MHz": 1.33}, "Zn8": {"Vzz_1e21_V_per_m2": -1.04, "asymmetry": 0.58, "isotope": "67Zn", "quadrupole_coupling_size_MHz": 3.06, "highest_NQR_line_MHz": 0.87}, "Zn9": {"Vzz_1e21_V_per_m2": 1.18, "asymmetry": 0.36, "isotope": "67Zn", "quadrupole_coupling_size_MHz": 3.49, "highest_NQR_line_MHz": 1.02}, "Zn10": {"Vzz_1e21_V_per_m2": 1.13, "asymmetry": 0.42, "isotope": "67Zn", "quadrupole_coupling_size_MHz": 3.33, "highest_NQR_line_MHz": 0.966}, "Zn11": {"Vzz_1e21_V_per_m2": 5.9, "asymmetry": 0.58, "isotope": "67Zn", "quadrupole_coupling_size_MHz": 17.4, "highest_NQR_line_MHz": 4.93}, "Zn12": {"Vzz_1e21_V_per_m2": -1.71, "asymmetry": 0.56, "isotope": "67Zn", "quadrupole_coupling_size_MHz": 5.05, "highest_NQR_line_MHz": 1.44}, "In1": {"Vzz_1e21_V_per_m2": 8.78, "asymmetry": 0.14, "Vzz_axis": "along c", "isotope": "115In", "quadrupole_coupling_size_MHz": 164, "highest_NQR_line_MHz": 27.3}, "In2": {"Vzz_1e21_V_per_m2": 8.57, "asymmetry": 0.14, "Vzz_axis": "at 56° to its shortest bond (to O)", "isotope": "115In", "quadrupole_coupling_size_MHz": 160, "highest_NQR_line_MHz": 26.6}, "In3": {"Vzz_1e21_V_per_m2": 7.88, "asymmetry": 0.55, "Vzz_axis": "towards a neighbouring O", "isotope": "115In", "quadrupole_coupling_size_MHz": 147, "highest_NQR_line_MHz": 23.9}, "In4": {"Vzz_1e21_V_per_m2": 5.98, "asymmetry": 0.51, "Vzz_axis": "towards a neighbouring O", "isotope": "115In", "quadrupole_coupling_size_MHz": 112, "highest_NQR_line_MHz": 18.2}, "In5": {"Vzz_1e21_V_per_m2": -9.3, "asymmetry": 0.99, "isotope": "115In", "quadrupole_coupling_size_MHz": 174, "highest_NQR_line_MHz": 26.5}, "In6": {"Vzz_1e21_V_per_m2": 8.61, "asymmetry": 0.2, "Vzz_axis": "at 64° to its shortest bond (to O)", "isotope": "115In", "quadrupole_coupling_size_MHz": 161, "highest_NQR_line_MHz": 26.7}, "In7": {"Vzz_1e21_V_per_m2": 8.99, "asymmetry": 0.16, "Vzz_axis": "at 62° to its shortest bond (to O)", "isotope": "115In", "quadrupole_coupling_size_MHz": 168, "highest_NQR_line_MHz": 27.9}, "In8": {"Vzz_1e21_V_per_m2": 2.49, "asymmetry": 0.36, "Vzz_axis": "at 72° to its shortest bond (to O)", "isotope": "115In", "quadrupole_coupling_size_MHz": 46.4, "highest_NQR_line_MHz": 7.65}, "O1": {"Vzz_1e21_V_per_m2": 0.28, "asymmetry": 0.51, "isotope": "17O", "quadrupole_coupling_size_MHz": 0.174, "highest_NQR_line_MHz": 0.05}, "O2": {"Vzz_1e21_V_per_m2": 0.39, "asymmetry": 0.16, "isotope": "17O", "quadrupole_coupling_size_MHz": 0.244, "highest_NQR_line_MHz": 0.073}, "O3": {"Vzz_1e21_V_per_m2": 0.66, "asymmetry": 0.66, "isotope": "17O", "quadrupole_coupling_size_MHz": 0.409, "highest_NQR_line_MHz": 0.115}, "O4": {"Vzz_1e21_V_per_m2": 0.45, "asymmetry": 0.25, "isotope": "17O", "quadrupole_coupling_size_MHz": 0.278, "highest_NQR_line_MHz": 0.082}, "O5": {"Vzz_1e21_V_per_m2": -4.57, "asymmetry": 0.53, "isotope": "17O", "quadrupole_coupling_size_MHz": 2.83, "highest_NQR_line_MHz": 0.808}, "O6": {"Vzz_1e21_V_per_m2": -6.82, "asymmetry": 0.19, "isotope": "17O", "quadrupole_coupling_size_MHz": 4.22, "highest_NQR_line_MHz": 1.26}, "O7": {"Vzz_1e21_V_per_m2": 3.3, "asymmetry": 0.93, "isotope": "17O", "quadrupole_coupling_size_MHz": 2.04, "highest_NQR_line_MHz": 0.546}, "O8": {"Vzz_1e21_V_per_m2": -4.81, "asymmetry": 0.75, "isotope": "17O", "quadrupole_coupling_size_MHz": 2.98, "highest_NQR_line_MHz": 0.821}, "O9": {"Vzz_1e21_V_per_m2": -0.9, "asymmetry": 0.47, "isotope": "17O", "quadrupole_coupling_size_MHz": 0.556, "highest_NQR_line_MHz": 0.16}, "O10": {"Vzz_1e21_V_per_m2": -2.03, "asymmetry": 0.08, "isotope": "17O", "quadrupole_coupling_size_MHz": 1.26, "highest_NQR_line_MHz": 0.377}, "O11": {"Vzz_1e21_V_per_m2": -7.66, "asymmetry": 0.18, "isotope": "17O", "quadrupole_coupling_size_MHz": 4.74, "highest_NQR_line_MHz": 1.41}, "O12": {"Vzz_1e21_V_per_m2": -1.88, "asymmetry": 0.12, "isotope": "17O", "quadrupole_coupling_size_MHz": 1.16, "highest_NQR_line_MHz": 0.348}, "O13": {"Vzz_1e21_V_per_m2": 0.33, "asymmetry": 0.71, "isotope": "17O", "quadrupole_coupling_size_MHz": 0.207, "highest_NQR_line_MHz": 0.057}, "O14": {"Vzz_1e21_V_per_m2": 1.68, "asymmetry": 0.09, "isotope": "17O", "quadrupole_coupling_size_MHz": 1.04, "highest_NQR_line_MHz": 0.311}, "O15": {"Vzz_1e21_V_per_m2": -0.21, "asymmetry": 0.99, "isotope": "17O", "quadrupole_coupling_size_MHz": 0.131, "highest_NQR_line_MHz": 0.035}, "O16": {"Vzz_1e21_V_per_m2": -0.41, "asymmetry": 0.47, "isotope": "17O", "quadrupole_coupling_size_MHz": 0.256, "highest_NQR_line_MHz": 0.074}, "O17": {"Vzz_1e21_V_per_m2": -2.54, "asymmetry": 0.68, "isotope": "17O", "quadrupole_coupling_size_MHz": 1.57, "highest_NQR_line_MHz": 0.438}, "O18": {"Vzz_1e21_V_per_m2": -6.84, "asymmetry": 0.15, "isotope": "17O", "quadrupole_coupling_size_MHz": 4.23, "highest_NQR_line_MHz": 1.26}, "O19": {"Vzz_1e21_V_per_m2": -1.65, "asymmetry": 0.39, "isotope": "17O", "quadrupole_coupling_size_MHz": 1.02, "highest_NQR_line_MHz": 0.297}, "O20": {"Vzz_1e21_V_per_m2": -3.64, "asymmetry": 0.81, "isotope": "17O", "quadrupole_coupling_size_MHz": 2.25, "highest_NQR_line_MHz": 0.614}, "O21": {"Vzz_1e21_V_per_m2": -1.96, "asymmetry": 0.09, "isotope": "17O", "quadrupole_coupling_size_MHz": 1.21, "highest_NQR_line_MHz": 0.363}, "O22": {"Vzz_1e21_V_per_m2": 0.52, "asymmetry": 0.87, "isotope": "17O", "quadrupole_coupling_size_MHz": 0.322, "highest_NQR_line_MHz": 0.087}, "O23": {"Vzz_1e21_V_per_m2": -2.5, "asymmetry": 0.64, "isotope": "17O", "quadrupole_coupling_size_MHz": 1.54, "highest_NQR_line_MHz": 0.434}, "O24": {"Vzz_1e21_V_per_m2": -7.13, "asymmetry": 0.28, "isotope": "17O", "quadrupole_coupling_size_MHz": 4.42, "highest_NQR_line_MHz": 1.3}}}, "structure": {"cell": {"a": 5.815, "b": 6.728, "c": 14.292, "alpha": 83.14, "beta": 85.94, "gamma": 89.96}, "sites": [["Zn", "1a", 0, 0, 0], ["Zn", "1a", 0, 0.5074, 0.0097], ["Zn", "1a", 0.2405, 0.366, 0.5783], ["Zn", "1a", 0.2418, 0.8645, 0.5753], ["Zn", "1a", 0.2988, 0.4602, 0.1977], ["Zn", "1a", 0.3011, 0.9633, 0.193], ["Zn", "1a", 0.4368, 0.6508, 0.3995], ["Zn", "1a", 0.4968, 0.758, 0.0076], ["Zn", "1a", 0.7368, 0.6126, 0.5806], ["Zn", "1a", 0.7387, 0.1156, 0.5758], ["Zn", "1a", 0.8066, 0.2059, 0.191], ["Zn", "1a", 0.939, 0.4152, 0.403], ["In", "1a", 0.3698, 0.0584, 0.7871], ["In", "1a", 0.3663, 0.5636, 0.791], ["In", "1a", 0.4384, 0.1762, 0.3792], ["In", "1a", 0.4996, 0.2548, 0.0094], ["In", "1a", 0.797, 0.7023, 0.1963], ["In", "1a", 0.8677, 0.8093, 0.7921], ["In", "1a", 0.8731, 0.3114, 0.788], ["In", "1a", 0.9386, 0.9044, 0.3837], ["O", "1a", 0.0244, 0.0425, 0.8622], ["O", "1a", 0.022, 0.5398, 0.8671], ["O", "1a", 0.2131, 0.8288, 0.7144], ["O", "1a", 0.2191, 0.3304, 0.7166], ["O", "1a", 0.2601, 0.4367, 0.3605], ["O", "1a", 0.291, 0.9052, 0.3694], ["O", "1a", 0.3144, 0.9924, 0.0445], ["O", "1a", 0.3264, 0.5044, 0.041], ["O", "1a", 0.4113, 0.1281, 0.5343], ["O", "1a", 0.415, 0.6226, 0.5405], ["O", "1a", 0.4499, 0.7112, 0.1987], ["O", "1a", 0.4694, 0.205, 0.2143], ["O", "1a", 0.5206, 0.7943, 0.866], ["O", "1a", 0.5248, 0.29, 0.8626], ["O", "1a", 0.714, 0.5799, 0.7184], ["O", "1a", 0.7157, 0.0783, 0.7147], ["O", "1a", 0.7637, 0.6506, 0.3582], ["O", "1a", 0.7893, 0.181, 0.37], ["O", "1a", 0.8251, 0.751, 0.0414], ["O", "1a", 0.8387, 0.2378, 0.0424], ["O", "1a", 0.9129, 0.3756, 0.5431], ["O", "1a", 0.9108, 0.8715, 0.5357], ["O", "1a", 0.9681, 0.9569, 0.2243], ["O", "1a", 0.9742, 0.446, 0.1916]], "relaxed_in": "r²SCAN", "starting_structure": "a calculated one from the Materials Project"}, "ground_state": {"method": "r²SCAN", "program": "dft", "energy_above_hull_meV_per_atom": 42, "magnetic_order": "none"}, "notes_on_the_results": {"notes": ["By Löwdin's projections, In1's p orbital along the axis of Vzz holds 0.39 electrons, and the two across it 0.39 each on average; In5's p orbital along the axis of Vzz holds 0.43 electrons, and the two across it 0.42 each on average; In7's p orbital along the axis of Vzz holds 0.39 electrons, and the two across it 0.39 each on average. These counts move charge from anions to cations, so they compare only between sites with like neighbours, and to about 0.03 electron. In our tests an imbalance of under 0.2 electron followed the gradient poorly.", "Where the asymmetry is near 1, Vzz's sign and axis say little."]}, "run_times": {"this_property": ["r²SCAN single point with electric field gradients (44 atoms, 80 k-points): 72 s on 16 vCPUs (AMD EPYC).", "r²SCAN single point (44 atoms, 80 k-points): 94 s on 16 vCPUs (AMD EPYC).", "Together these used 44 vCPU-minutes."]}}